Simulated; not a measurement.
{"fragment": "CH3O", "formula": "CH3O", "face": "Ru(10-11)", "about": "Part of a network of reactions for the thermal atomic layer deposition of Ru on itself. The slab was cut from the crystal at rev-vdW-DF2's lattice (a = 2.711, c = 4.276 Å), and is 6.5 Å thick, with its lowest 50% of atoms held. In rev-vdW-DF2 its surface energy is 10% above that of the lowest face that was tried, (0001). In rev-vdW-DF2's tests of this slab with Cl, CO and an adatom, a finer k-mesh than the energies' moved an energy of adsorption by up to 0.02 eV (1.0%), a wider cell (where the site was the same) by 0.008 eV (0.4%), and more held layers by 0.09 eV (4.8%), where the percentages are of those energies' mean size.", "method": "Plane-wave PAW DFT. rev-vdW-DF2 made the structures and vibrations, from starts that learned potentials proposed, and r²SCAN+rVV10, optB88-vdW and RPBE are single points on those structures. optB88-vdW is close kin to rev-vdW-DF2, so their agreement shows little, and RPBE has no dispersion, so it binds large fragments too weakly. A star marks what is adsorbed. Each fragment is alone in its cell on a clean face, where a film that grows is crowded and rough. Energies are electronic, with no zero-point energy unless they say so. The slab is Ru56, with its lowest 28 atoms held, in a cell of 0.93 nm² by 22.5 Å, with a dipole correction. Its k-mesh is 2×2 shifted for structures and 3×3 for energies, which are extrapolated from a Gaussian smearing of 0.2 eV. Each energy had a search for lower electronic states. rev-vdW-DF2's also tested for a magnet, and the other methods have spin only where it found one. Free molecules and solids were relaxed in rev-vdW-DF2 too, in cells and meshes of their own, and each method has one cutoff for them and the slab. Atoms count as bonded within 1.22 times the sum of their covalent radii plus 0.1 Å, and hollows of different stacking aren't told apart. Wavenumbers are with the slab held still, so by the reduced mass the stretch of a bond to one of its atoms is too low, by up to about half where that atom is much the lighter.", "search": "The learned potential PET-MAD relaxed 40 starts, which were made by docking it at random sites. It then tried 16 changes to the lowest. Another learned potential relaxed 96 more starts. DFT relaxed 5 of the proposed structures.", "known_errors": ["Against 9 binding energies of H, O and small molecules on Ru, Rh and Ir, derived from measurements, the mean absolute error was 0.33 eV (29% of the mean size) in rev-vdW-DF2, 0.49 (43%) in r²SCAN+rVV10, 0.33 (29%) in optB88-vdW and 0.29 (25%) in RPBE. In rev-vdW-DF2, all of them were too strong. RPBE's error is mostly that of NH₃ and two alkanes, which it binds too weakly or not at all. In rev-vdW-DF2, 7 differences between them of over 0.2 eV (0.61 on average) were 25% off, and 100% had the right sign. So rev-vdW-DF2 missed our pass mark (0.2 eV and 25%, with differences under 50% off and 85% right in sign). Trends between faces are barely tested. No measured case had a halogen, a precursor or a large ligand, or was on Mo or a compound.", "A random 75 early fragments were searched again, about three times as hard and from another seed. In rev-vdW-DF2 that found a state over 0.1 eV lower (3% of a mean formation energy) in 6 of them, by at most 0.8 eV. The larger ones among them had had about 50 to 65 starts on PET-MAD, where later ones have 112."], "formation_energy_eV": {"reaction": "CH4(g) + H2O(g) → CH3O* + 1.5 H2(g)", "rev-vdW-DF2": 0.07, "r²SCAN+rVV10": 0.04, "optB88-vdW": 0.01, "RPBE": 0.9, "range": "0.89 eV, 349% of their mean size (0.06 eV without RPBE)", "signs": "too near zero to tell"}, "in_rev-vdW-DF2": {"bonded": "O to 3 Ru", "bonds_to_the_slab_Å": {"O5–Ru(s)": [2.12, 2.15, 2.16]}, "own_bonds_Å": {"C1–H2": 1.1, "C1–H3": 1.1, "C1–H4": 1.1, "C1–O5": 1.44}, "bader_charge_e": -0.46, "bader_charges_e": {"C1": 0.46, "H2": 0.03, "H3": 0.04, "H4": 0.04, "O5": -1.03}, "work_function_eV": {"clean": 5.2, "with_it": 4.55}, "d_band_centre_of_the_bonded_atoms_when_clean_eV": -1.38, "largest_move_of_a_slab_atom_Å": 0.04, "wavenumbers_cm-1": "83 92 144 299 308 330 978 1122 1124 1401 1427 1428 2936 3020 3020", "poses_and_their_eV_above_it_on_the_structures_mesh": [["O to 3 Ru", 0.0], ["O to 3 Ru", 0.17], ["O to 2 Ru", 0.23], ["O to 2 Ru", 0.29]], "structure_Å": "C1 0.00 0.00 2.82; H2 0.96 -0.02 3.35; H3 -0.59 -0.89 3.07; H4 -0.56 0.91 3.07; O5 0.26 0.00 1.40; Ru(s) -1.05 -0.01 -0.26; Ru(s) 1.18 1.37 0.02; Ru(s) 1.18 -1.38 0.02"}, "run_times": ["a search for a fragment's poses with the learned potential PET-MAD (61 atoms): 101 s on 16 vCPUs (AMD EPYC).", "relaxations with a learned potential, and not DFT (61 atoms): 15 s on one shared H100.", "rev-vdW-DF2 relaxation of a slab, 6 runs (56 to 61 atoms): 27 to 146 s each on 16 vCPUs (AMD EPYC, Intel Xeon).", "rev-vdW-DF2 single point on a slab, with a search for lower electronic states, 3 runs (56 to 61 atoms): 19 to 229 s each on 16 vCPUs (AMD EPYC).", "r²SCAN+rVV10 single point on a slab, with a search for lower electronic states, 2 runs (56 to 61 atoms): 134 to 138 s each on 16 vCPUs (AMD EPYC).", "optB88-vdW single point on a slab, with a search for lower electronic states, 2 runs (56 to 61 atoms): 37 to 45 s each on 16 vCPUs (AMD EPYC).", "RPBE single point on a slab, with a search for lower electronic states, 2 runs (56 to 61 atoms): 35 to 65 s each on 16 vCPUs (AMD EPYC, Intel Xeon).", "rev-vdW-DF2 force constants of an adsorbate by finite differences in the DFT code (61 atoms): 663 s on 16 vCPUs (Intel Xeon)."]}